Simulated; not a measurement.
{"formula": "TiTa2Rh3", "space_group": "Cmmm", "property": "relaxed structure and formation energy", "method": {"name": "r²SCAN", "program": "dft", "known_error": "On alloys and other crystals with few anions or none in our tests, it missed measured formation enthalpies by 0.05 eV per atom and volumes by 1.5% on average. Its competing phases and elements may have used any of our builds. Put on one zero, their energies agreed within 0.13 meV per atom in nine of ten, but about one magnetic run in fifty ended in another state."}, "notes": ["A learned potential took the relaxation's first steps, and DFT finished it. No distortion of lower symmetry was looked for, except any that an order of spins or orbitals brings, so the crystal may be unstable against one.", "The values with spin–orbit coupling rest on a further run, with no atom moved and the spins started along c. All the others leave it out.", "The hull is built from a list of measured and predicted phases of these elements, in the same method. Most of those were relaxed by a learned potential and then loosely by DFT, which in a few left the potential's cell as it was.", "In our tests the cohesive energies of 22 transition metals missed by 0.4 eV per atom on average, and a compound carries its elements' errors in proportion.", "The states at the Fermi level are averaged over about 0.1 eV.", "A label such as Ta1 counts that element's sites, in the structure's order.", "The formation energy is relative to ω-Ti (lower in r²SCAN than its usual form), bcc Ta and fcc Rh.", "Our list of phases has no other structure of this formula, so none was compared."], "caution": "Some of these results are doubtful; see the notes after them.", "structure": {"cell": {"a": 4.092, "b": 12.259, "c": 7.339}, "sites": [["Ti", "4i", 0, 0.3306, 0], ["Ta", "2a", 0, 0, 0], ["Ta", "2d", 0, 0, 0.5], ["Ta", "4j", 0, 0.3338, 0.5], ["Rh", "4l", 0, 0.5, 0.2354], ["Rh", "8n", 0, 0.1668, 0.2361]], "relaxed_in": "r²SCAN", "before_relaxation": {"source": "a calculated one from the Alexandria database", "space_group": "Cmmm", "cell": {"a": 4.1, "b": 12.246, "c": 7.472}, "sites": [["Ti", "4i", 0, 0.3308, 0], ["Ta", "2a", 0, 0, 0], ["Ta", "2d", 0, 0, 0.5], ["Ta", "4j", 0, 0.3335, 0.5], ["Rh", "4l", 0, 0.5, 0.2385], ["Rh", "8n", 0, 0.1668, 0.2385]]}}, "values": {"formation_energy_eV_per_atom": -0.587, "energy_above_hull_meV_per_atom": 44, "cohesive_energy_eV_per_atom": 6.74, "band_gap_eV": 0.0, "states_at_fermi_level_per_eV_per_atom": 0.79, "unenhanced_sommerfeld_coefficient_mJ_per_K2_per_mol_of_atoms": 1.85, "density_g_per_cm3": 12.96, "volume_Å3_per_atom": 15.34, "magnetic_order": "ferromagnetic", "kind_of_order_is_decided_in_this_method": false, "net_moment_μB_per_formula_unit": 0.17, "formation_energy_with_spin_orbit_eV_per_atom": -0.589, "band_gap_with_spin_orbit_eV": 0.0, "dimensions_of_bonding": 3, "is_polar": false, "nearest_neighbours_Å": {"Ti–Rh": 2.65, "Ta–Rh": 2.68}, "neighbours": {"Ti": "8 Rh (2 at 2.65, 4 at 2.68 and 2 at 2.70 Å), 2 Ti at 2.84 Å and 2 Ta at 2.92 Å [cuboctahedron]", "Ta1": "8 Rh at 2.68 Å and 4 Ti at 2.92 Å [cuboctahedron]", "Ta2": "8 Rh at 2.82 Å and 4 Ta at 2.89 Å [cuboctahedron]", "Ta3": "8 Rh (2 at 2.81 and 6 at 2.82 Å) and 4 Ta (2 at 2.89 and 2 at 2.90 Å) [cuboctahedron]", "Rh1": "6 Ta (2 at 2.68, 2 at 2.81 and 2 at 2.82 Å), 2 Ti at 2.70 Å and 4 Rh at 2.89 Å [cuboctahedron]", "Rh2": "3 Ti (1 at 2.65 and 2 at 2.68 Å), 5 Ta (1 at 2.68 and 4 at 2.82 Å) and 4 Rh at 2.89 Å [cuboctahedron]"}, "lowest_mixture_of_other_formulas": [{"formula": "Ti9Rh11", "space_group": "I4/m", "share_of_atoms": 0.37, "formation_energy_eV_per_atom": -0.842, "structure_is_from": "our own calculations"}, {"formula": "TaRh2", "space_group": "I4_1/amd", "share_of_atoms": 0.333, "formation_energy_eV_per_atom": -0.633, "structure_is_from": "our own calculations"}, {"formula": "Ta3Rh", "space_group": "Pm-3n", "share_of_atoms": 0.296, "formation_energy_eV_per_atom": -0.364, "structure_is_by_analogy": true}], "energy_above_that_mixture_meV_per_atom": 44}, "notes_on_the_results": {"notes": ["The magnetic order is undecided, since the lowest states are too close to rank with confidence. DFT often gives a metal weak moments that the real one lacks, so this one's may not be real.", "Its states at the Fermi level have no value with spin–orbit coupling, since the ground state and the further runs with it and without it don't all have the same net moment, which may or may not be the coupling's doing."]}, "run_times": {"relaxation_and_ground_state": ["The learned potential PET-MAD, first guess at the structure, which DFT may not use (12 atoms): 12 s on 4 vCPUs (Intel Xeon).", "r²SCAN single point, 6 runs (12 atoms): from 16 s (162 k-points, light settings) to 1.8 min (162 k-points, spin-polarised, light settings) on 4 vCPUs (Intel Xeon), summing to 4.0 min.", "r²SCAN single point, 11 runs (spin-polarised): from 30 s (24 atoms, 81 k-points, light settings) to 1.7 min (24 atoms, 96 k-points, light settings) on 16 vCPUs (Intel Xeon), summing to 12 min.", "r²SCAN relaxation, 4 runs (12 atoms, spin-polarised, 6 steps): from 48 s (216 k-points) to 1.9 min (480 k-points) on 16 vCPUs (Intel Xeon), summing to 5.2 min.", "r²SCAN single point with band energies (12 atoms, 480 k-points, bands at 204 k-points, spin-polarised): 81 s on 16 vCPUs (Intel Xeon).", "r²SCAN single point with density of states (12 atoms, 96 k-points, 768-point k-mesh for the density of states, spin-polarised): 22 s on 16 vCPUs (Intel Xeon).", "r²SCAN+SOC single point with density of states (12 atoms, 96 k-points, 768-point k-mesh for the density of states): 1.7 min on 16 vCPUs (Intel Xeon).", "Together these used 5.7 vCPU-hours."]}}